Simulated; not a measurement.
{"formula": "TlPd2F5", "space_group": "Imma", "property": "refractive index and optical absorption", "method": {"name": "r²SCAN by independent particles, moved to HSE06's gap, without excitons, local fields, phonons or spin–orbit coupling", "program": "dft", "known_error": "We have no test on magnets, and in our tests on 54 other crystals with direct gaps over 1.2 eV, it missed the refractive index measured below the gap by 3% on average."}, "notes": ["Spin–orbit coupling, which is left out, may change the gap and this spectrum.", "The onsets share the error of HSE06's gap. In our one test on a magnet of a 4d or 5d metal HSE06's gap was about 2 eV wider than the measured one, and in 44 magnetic insulators of 3d metals it missed by 0.7 eV on average.", "The remaining notes are on the crystal's structure and ground state.", "r²SCAN can choose the wrong magnetic order, or give one to a crystal that really has none."], "caution": "Some of these results are doubtful; see the notes after them.", "values": {"refractive_index_at_long_wavelengths": 1.88, "electronic_permittivity": 3.54, "refractive_index_at_589_nm": 1.96, "refractive_index_at_589_nm_by_polarisation": {"along a": 1.9, "along b": 1.99, "along c": 1.98}, "birefringence_at_long_wavelengths": 0.081, "birefringence_at_589_nm": 0.09, "abbe_number": null, "onset_of_direct_absorption_at_1_per_μm_eV": 2.68, "onset_above_band_gap_eV": 0.33, "onset_of_direct_absorption_at_10_per_μm_eV": 3.86, "direct_absorption_at_589_nm_per_μm": 0, "efficiency_of_an_ideal_solar_cell_0.5_μm_thick_by_direct_absorption_percent": 7.8}, "structure": {"cell": {"a": 6.254, "b": 7.756, "c": 10.651}, "sites": [["Tl", "4e", 0, 0.25, 0.6026], ["Pd", "4a", 0, 0, 0], ["Pd", "4c", 0.25, 0.25, 0.25], ["F", "4e", 0, 0.25, 0.9114], ["F", "16j", 0.2323, 0.0708, 0.3809]], "relaxed_in": "r²SCAN", "starting_structure": "a calculated one, made by putting other elements into a structure from the Materials Project or the Crystallography Open Database and relaxing it with the learned potential PET-OMat"}, "ground_state": {"method": "r²SCAN", "program": "dft", "energy_above_hull_meV_per_atom": 11, "magnetic_order": "antiferromagnetic"}, "notes_on_the_results": {"notes": ["Every transition is moved up by 1.66 eV, which makes the least direct gap 2.35 eV, as in HSE06. That is also its band gap.", "The transition across r²SCAN's least direct gap, at Γ, is forbidden or nearly so: its Kane energy 2|p|²/m is under 0.01 eV. No transition at that point up to 3.0 eV higher has a mean Kane energy of 1 eV.", "Direct absorption that is under 1 per μm, but can still matter in a thick piece, begins at the least direct gap of 2.35 eV.", "Some polarisation reaches 1 per μm at 2.65 eV, and at 3.33 eV all of them do, a spread of 0.68 eV. By axis, it is first reached at 2.67 eV along a, 3.33 eV along b and 2.65 eV along c.", "Up to 9 eV, the mean ε₂, smoothed by 0.1 eV, has peaks of 3.0 at 4.1 eV, 4.6 at 7.3 eV and 4.4 at 8.3 eV.", "The mean index rises by 0.0892 from 656 to 486 nm, for an Abbe number of 10.8, which doesn't count, since the crystal absorbs at or near those wavelengths.", "Sunlight (AM1.5G) offers 8.2 mA/cm² above the band gap of 2.35 eV, of which a film 500 nm thick on a mirror, with no reflection at its front, absorbs 4.2. With only the radiative loss of a perfect absorber with that gap, a film's efficiency would be 7.8%. That is as uncertain as the absorption near the edge.", "The shift exceeds the gap that it corrects, so the strength of the absorption near the edge is uncertain. Where that absorption is strong, the index is uncertain too, even at long wavelengths. In a magnet one shift for all transitions is crude, and those within an ion's own shell, which colour many such crystals, are missing. With Tl, spin–orbit coupling could lower the edge by anything from almost nothing to about 1.2 eV, and no value from this spectrum is corrected for that. If p, d or f levels of Tl form a band edge, spin–orbit coupling mixes them, which can brighten a weak or forbidden transition, though not one that parity forbids, and can shrink the spread between polarisations.", "The remaining notes are on the crystal's structure and ground state.", "Without a U, the gap in r²SCAN of a compound with moments on an open d shell can be several times too narrow."]}, "run_times": {"this_property": ["HSE06 single point with band energies (16 atoms, 36 k-points, bands at 3 k-points, spin-polarised): 37 s on 16 vCPUs (AMD EPYC).", "r²SCAN single point with independent-particle optics (16 atoms, 144 k-points, 72-point k-mesh for the optics, 158 bands, k·p interpolation between the k-points, spin-polarised): 42 s on 16 vCPUs (AMD EPYC).", "r²SCAN single point with independent-particle optics (16 atoms, 144 k-points, 1 k-point for the optics, 42 empty bands, spin-polarised): 54 s on 16 vCPUs (Intel Xeon).", "Together these used 35 vCPU-minutes."]}}